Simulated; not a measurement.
{"formula": "Sr6Mg2N", "space_group": "Fm-3m", "property": "surface energy and work function", "of": {"face": "(1 1 0)", "termination": "2 Sr, with Sr2Mg2N at 1.84 Å beneath it as cut"}, "method": {"name": "r²SCAN on a slab", "program": "dft", "known_error": "In our r²SCAN tests on four faces of Fe and Ni, work functions were 0.25 to 1.0 eV too low, and Fe's mean surface energy matched measurement; other magnets' are untested."}, "notes": ["The slab was started in the crystal's magnetic order, and no other was tried at the face.", "The surface stress is rough: in our test on one face of a metal, it went from 0.8 to 1.9 N/m with the mesh and the thickness.", "The cut breaks 13.9 Sr–Mg (3.91 Å) bonds per nm², for the two new faces together.", "The slab is bare and stoichiometric. A learned potential (PET-OMat) chose its cut and starting positions, from which r²SCAN relaxed it. A reconstruction may have been missed, and no other thickness was tried."], "caution": "The crystal's structure or ground state is in some doubt; see the notes after the results.", "structure": {"cell": {"a": 11.061}, "sites": [["Sr", "24e", 0.2351, 0, 0], ["Mg", "8c", 0.25, 0.25, 0.25], ["N", "4a", 0, 0, 0]], "relaxed_in": "r²SCAN", "starting_structure": "a guess, made by putting other elements into another crystal's structure, and relaxing or resizing it with learned potentials", "slab": {"atoms": 27, "thickness_A": 11.7, "surface_cell": {"a": 7.82, "b": 11.06, "gamma": 90.0}}}, "values": {"surface_energy_J_per_m2": 0.56, "work_function_eV": 2.83, "tensile_surface_stress_averaged_over_directions_N_per_m": 0.1, "outer_atoms_move_out_from_slab_middle_A": {"Sr": -0.09}}, "ground_state": {"method": "r²SCAN", "program": "dft", "energy_above_hull_meV_per_atom": 7, "magnetic_order": "ferromagnetic"}, "notes_on_the_results": {"notes": ["The remaining notes are on the crystal's structure and ground state.", "DFT often gives a metal weak moments that the real one lacks, so this one's may not be real."]}, "run_times": {"this_property": ["The learned potential PET-OMat, first guess at the structure, which DFT may not use (9 atoms): 8 s on 4 vCPUs (Intel Xeon).", "The learned potential PET-OMat, screening and relaxations of candidate slabs, 3 runs (at most 96 atoms): from 62 s (1 face) to 3.6 min (8 faces) on 16 vCPUs (AMD EPYC), summing to 5.8 min.", "r²SCAN relaxation in a fixed cell, 3 runs (spin-polarised, cell with vacuum): from 86 s (18 atoms, 25 k-points, 4 steps) to 5.7 min (27 atoms, 20 k-points, 6 steps) on 16 vCPUs (Intel Xeon), summing to 8.6 min.", "r²SCAN single point, 6 runs (spin-polarised): from 58 s (9 atoms, 588 k-points) to 2.2 min (27 atoms, 35 k-points, cell with vacuum) on 16 vCPUs (Intel Xeon), summing to 9.0 min.", "Together these used 6.2 vCPU-hours.", "These runs were for 3 cuts of its faces together."]}}